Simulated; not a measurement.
{"formula": "Tb3Ni19B10", "space_group": "C2/m", "property": "electric field gradients and quadrupole couplings", "method": {"name": "r²SCAN", "program": "our DFT code", "known_error": "In our tests on 74 crystals, 83 quadrupole couplings of various elements lay typically 10% from the measured ones, and within 25% four times in five, though small ones can be far off."}, "notes": ["The gradients are for atoms at rest. Vzz is the tensor's principal value of largest size. A coupling is the size of eQVzz/h, for the isotope's tabulated quadrupole moment Q (Stone, IAEA, INDC(NDS)-0833, 2021). A site's number counts its element's sites in the structure's order.", "In our tests on five metals of lanthanides with 4f in the core, each relaxed in both codes, our DFT code's and VASP's gradients at atoms other than the lanthanide and Pt differed by up to a quarter, and small ones and their asymmetries by more.", "Any hyperfine field from the 4f moments of Tb is left out.", "The remaining notes are on the crystal's structure and ground state.", "Tb is calculated as trivalent, with its 4f electrons held in the core, so their moment and levels are left out. Its PAW file is pslibrary's, regenerated with an added f projector that was set by agreement with VASP."], "caution": "Some of these results are doubtful; see the notes after them.", "values": {"sites": {"Tb1": {"Vzz_1e21_V_per_m2": null}, "Tb2": {"Vzz_1e21_V_per_m2": null}, "Ni1": {"Vzz_1e21_V_per_m2": -2.6, "asymmetry": 0.68, "isotope": "61Ni", "quadrupole_coupling_size_MHz": 10.2, "highest_NQR_line_MHz": 5.47}, "Ni2": {"Vzz_1e21_V_per_m2": 2.02, "asymmetry": 0.09, "isotope": "61Ni", "quadrupole_coupling_size_MHz": 7.93, "highest_NQR_line_MHz": 3.97}, "Ni3": {"Vzz_1e21_V_per_m2": -1.64, "asymmetry": 0.4, "isotope": "61Ni", "quadrupole_coupling_size_MHz": 6.44, "highest_NQR_line_MHz": 3.3}, "Ni4": {"Vzz_1e21_V_per_m2": -3.98, "asymmetry": 0.4, "isotope": "61Ni", "quadrupole_coupling_size_MHz": 15.6, "highest_NQR_line_MHz": 8.0}, "Ni5": {"Vzz_1e21_V_per_m2": 2.99, "asymmetry": 0.34, "isotope": "61Ni", "quadrupole_coupling_size_MHz": 11.7, "highest_NQR_line_MHz": 5.97}, "Ni6": {"Vzz_1e21_V_per_m2": 2.97, "asymmetry": 0.45, "isotope": "61Ni", "quadrupole_coupling_size_MHz": 11.6, "highest_NQR_line_MHz": 6.01}, "Ni7": {"Vzz_1e21_V_per_m2": -1.69, "asymmetry": 0.47, "isotope": "61Ni", "quadrupole_coupling_size_MHz": 6.62, "highest_NQR_line_MHz": 3.43}, "B1": {"Vzz_1e21_V_per_m2": -0.62, "asymmetry": 0.05, "Vzz_axis": "at 30° to its shortest bond (to Ni)", "isotope": "11B", "quadrupole_coupling_size_MHz": 0.606, "highest_NQR_line_MHz": 0.303}, "B2": {"Vzz_1e21_V_per_m2": 0.52, "asymmetry": 0.98, "isotope": "11B", "quadrupole_coupling_size_MHz": 0.507, "highest_NQR_line_MHz": 0.292}, "B3": {"Vzz_1e21_V_per_m2": -0.23, "asymmetry": 0.32, "Vzz_axis": "at 90° to its shortest bond (to B)", "isotope": "11B", "quadrupole_coupling_size_MHz": 0.223, "highest_NQR_line_MHz": 0.113}}}, "structure": {"cell": {"a": 13.055, "b": 8.674, "c": 5.732, "beta": 91.45}, "sites": [["Tb", "2a", 0, 0, 0], ["Tb", "4i", 0.3743, 0, 0.6113], ["Ni", "2c", 0, 0, 0.5], ["Ni", "4i", 0.1626, 0, 0.7013], ["Ni", "4i", 0.1838, 0, 0.2701], ["Ni", "4i", 0.3783, 0, 0.1242], ["Ni", "8j", 0.0298, 0.258, 0.6988], ["Ni", "8j", 0.1281, 0.2499, 0.074], ["Ni", "8j", 0.2183, 0.2634, 0.6987], ["B", "4g", 0, 0.3817, 0], ["B", "8j", 0.1182, 0.1814, 0.4303], ["B", "8j", 0.2456, 0.1037, 0.9741]], "relaxed_in": "r²SCAN", "starting_structure": "a calculated one from the Materials Project"}, "ground_state": {"method": "r²SCAN", "program": "our DFT code", "energy_above_hull_meV_per_atom": 11, "magnetic_order_without_4f_moments": "none"}, "notes_on_the_results": {"notes": ["In 10²¹ V/m², Vzz comes out as +7.54 (asymmetry 0.72) at Tb1 and +12.3 (asymmetry 0.88) at Tb2. That isn't given as a value, since the 4f electrons are frozen as a round shell, which leaves out their own gradient.", "By Löwdin's projections, B1's p orbital along the axis of Vzz holds 1.02 electrons, and the two across it 0.91 each on average; B2's p orbital along the axis of Vzz holds 0.93 electrons, and the two across it 0.99 each on average; B3's p orbital along the axis of Vzz holds 1.00 electrons, and the two across it 0.91 each on average. These counts move charge from anions to cations, so they compare only between sites with like neighbours, and to about 0.03 electron. In our tests an imbalance of under 0.2 electron followed the gradient poorly.", "The gradient at Ni1, Ni2, Ni3, Ni4, Ni5, Ni6 and Ni7 is less sure than the known error says. In our repeats of gradients over 0.3 × 10²¹ V/m² that passed our other checks, our DFT code's and VASP's sizes differed by over a quarter at 17 of 48 sites of Ni and 12 of 44 of Ir, against 4% of all others.", "At Ni1, Ni2, Ni3, Ni4, Ni5, Ni6 and Ni7, a coarser mesh of k-points may change the gradient by up to a quarter, or by 0.04 × 10²¹ V/m² where it is small.", "Where the asymmetry is near 1, Vzz's sign and axis say little."]}, "run_times": {"this_property": ["Our DFT code, r²SCAN single point with electric field gradients, 2 runs (32 atoms): 92 s (189 k-points) and 2.0 min (320 k-points) on 16 vCPUs (Intel Xeon).", "Our DFT code, r²SCAN single point (32 atoms, 288 k-points): 2.9 min on 16 vCPUs (Intel Xeon).", "Together these used 1.7 vCPU-hours."]}}